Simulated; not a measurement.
{"formula": "MnPd2Au", "space_group": "Fm-3m", "property": "altermagnetism and spin splitting", "method": {"name": "r²SCAN", "program": "dft", "known_error": "Its classing of a given order agreed with a second analysis for all 137 antiferromagnets in our tests, so it is as sure as the calculated order and structure."}, "notes": ["These values belong to the calculated collinear order, which may well not be the real one, and another order would have others.", "The values leave out spin–orbit coupling.", "The remaining notes are on the crystal's structure and ground state.", "r²SCAN can give a metal moments that are too large, or that the real one lacks, and can choose the wrong order."], "caution": "The crystal's structure or ground state is in some doubt; see the notes after the results.", "structure": {"cell": {"a": 6.313}, "sites": [["Mn", "4a", 0, 0, 0], ["Pd", "8c", 0.25, 0.25, 0.25], ["Au", "4b", 0.5, 0.5, 0.5]], "relaxed_in": "r²SCAN", "starting_structure": "a calculated one from the Alexandria database"}, "values": {"is_altermagnet": false, "largest_spin_moment_within_a_sphere_μB": 4.29}, "ground_state": {"method": "r²SCAN", "program": "dft", "energy_above_hull_meV_per_atom": 64, "magnetic_order": "antiferromagnetic", "kind_of_order_is_decided_in_this_method": false}, "notes_on_the_results": {"notes": ["In the calculated order, spins are opposed in 2/3 of the Mn–Mn pairs at 4.46 Å and in none at 6.31 Å. The real crystal's pattern can be another.", "It isn't an altermagnet, since a translation takes one spin's atoms to the other's, which makes the two spins' bands the same at every k-point. None of the orders that were searched is one.", "The remaining notes are on the crystal's structure and ground state.", "The crystal lies 64 meV per atom above another structure of this formula, one from Alexandria in space group P4/mmm.", "The magnetic order is undecided, since the lowest states are too close to rank with confidence."]}}